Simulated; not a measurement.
{"formula": "NbPt4", "space_group": "Imma", "property": "orbital make-up of the electronic states", "method": {"name": "r²SCAN, with Löwdin's projections of the states", "program": "our DFT code", "known_error": "In our tests on 61 crystals, our DFT code and VASP agreed within 0.05 eV on a centre and 1 point on a share nine times in ten, but another choice of orbitals often changes a share by 10 to 60% of itself, and typically moves a centre by 0.1 eV, or by 0.3 for an early metal's d and 0.7 for a metal's p."}, "notes": ["Our DFT code projects the states on free atoms' orbitals, made orthogonal by Löwdin's method, and our own script averages over energy, so counts and shares are approximate.", "A shell's centre is the mean energy of the middle 80% of its filled states, over all its element's atoms, and its marks are the means around their 10% and 90% points. Its count includes its share of the bonds, so a formally empty shell has one too.", "Energies are from the Fermi level, and states are counted down to −12 eV, or −17 for Nb 4d. A shell may have gaps between its marks, so its centre is a mean and needn't be a level. Weight in a distant band can pull a mark far out, and the centre too.", "Densities of states are of both spins, and are converged to about 5%, except beside narrow peaks and in dips. Those at the Fermi level are averaged over about 0.1 eV, so beside a steep edge they take in its tail.", "The rest of the states lies in shells that aren't named, such as most elements' outer s, or in no orbital, as between the atoms. Most metals' empty p shells aren't projected on, so their neighbours' counts and shares take in part of that weight.", "These states are calculated without spin–orbit coupling, which would split Pt 5d."], "values": {"filled_shells": {"Nb 4d": {"electrons_per_atom": 4.0, "centre_eV": -3.86, "lower_mark_eV": -6.7, "upper_mark_eV": -1.0}, "Pt 5d": {"electrons_per_atom": 8.9, "centre_eV": -3.9, "lower_mark_eV": -6.3, "upper_mark_eV": -1.4}}, "states_at_the_fermi_level_per_eV_per_atom": 0.38, "mean_states_per_eV_per_atom_in_ranges_from_the_fermi_level": {"−1.5 to 0 eV": 0.65, "−0.3 to 0 eV": 0.55, "0 to 0.3 eV": 0.34, "0 to 1.5 eV": 0.9}, "shares_at_the_fermi_level_percent": {"Pt 5d": 72, "Nb 4d": 17, "the rest": 11}, "states_at_the_fermi_level_per_eV_per_atom_of_its_element": {"Nb 4d": 0.33, "Pt 5d": 0.34}}, "structure": {"cell": {"a": 4.004, "b": 5.539, "c": 14.365}, "sites": [["Nb", "4e", 0, 0.25, 0.3907], ["Pt", "4a", 0, 0, 0], ["Pt", "4e", 0, 0.25, 0.589], ["Pt", "8h", 0, 0.0039, 0.8127]], "relaxed_in": "r²SCAN", "starting_structure": "a calculated one from the Alexandria database"}, "ground_state": {"method": "r²SCAN", "program": "our DFT code", "energy_above_hull_meV_per_atom": 75, "magnetic_order": "none"}, "notes_on_the_results": {"notes": ["Within 1.5 eV of the Fermi level the density of states, per eV and atom and averaged over about 0.1 eV, is highest (1.33) at +1.20 eV. Within 1.5 eV of the Fermi level it is lowest (0.32) at +0.15 eV."]}, "run_times": {"this_property": ["Our DFT code, r²SCAN single point with density of states (10 atoms, 9×9×9 k-mesh, 17×17×17 k-mesh for the density of states): 68 s on 16 vCPUs (Intel Xeon)."]}}